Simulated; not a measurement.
{"formula": "CrMn", "space_group": "Pm-3m", "property": "optical response and colour of a metal", "method": {"name": "r²SCAN", "program": "dft", "known_error": "In our tests on 21 metals, its reflectance near 633 nm missed the measured one by 4 percentage points in the median, but by 19 to 28 in copper, TiN and AuAl₂, and in an earlier test by 38 in VN."}, "notes": ["The spectrum is that of independent particles, without local fields or spin–orbit coupling. The free electrons' damping isn't calculated, but taken as 0.1 eV. The transitions between bands are smeared by 0.1 eV, and their lifetimes, which would smooth peaks and dips, are left out.", "A reflectance is a flat surface's at normal incidence, and the colour is that of its mirror reflection in daylight. They and ε are means over polarisations. The film is free-standing and has that mean ε, and the sunlight is AM1.5G. The sphere is far smaller than the wavelength, and a value for a range is a mean over photon energy. The dip is the lowest clear local minimum from 390 to 750 nm, and its place is only rough.", "These are the figures of the magnetic order that is given, and can change much with that order. The plasma energy and colour can be far off if the moments are false.", "The lowest plasmon is taken as the first energy at which ε₁ rises through zero with an ε₂ under 2, or under 5 if that zero is sharp. The strongest peak of energy loss can lie far higher. Over 8 eV ε₁ often grazes zero, so the plasmon can be many eV wide, and another zero could have counted. Its energy hasn't been tested against measurement.", "The remaining notes are on the crystal's structure and ground state.", "r²SCAN puts the magnetic metals Cr, Fe and Co too low in energy beside many of their compounds, so one that has been made can seem unstable, most of all where that element is among its competing phases.", "r²SCAN can give a metal moments that are too large, or that the real one lacks, and can choose the wrong order.", "r²SCAN's large moments on Cr or Mn made several metals' volumes over 5% too large in our tests."], "structure": {"cell": {"a": 3.044}, "sites": [["Cr", "1a", 0, 0, 0], ["Mn", "1b", 0.5, 0.5, 0.5]], "relaxed_in": "r²SCAN", "starting_structure": "a calculated one from the Open Quantum Materials Database"}, "values": {"unscreened_plasma_energy_of_free_electrons_eV": 5.18, "lowest_plasmon_eV": 15.15, "interband_onset_eV": null, "reflectance_percent": {"450 nm": 42, "550 nm": 37, "633 nm": 37, "650 nm": 38}, "permittivity_at_633_nm": {"ε1": 5.1, "ε2": 11}, "dip_in_reflectance": {"wavelength_nm": 580, "reflectance_percent": 35}, "interband_ε2": {"0.5 eV": 18, "0.75 eV": 3.1, "1 eV": 4.9, "1.25 eV": 7.9, "1.5 eV": 13, "2 eV": 9.8, "3 eV": 16, "5 eV": 11}, "colour_CIELAB": {"L*": 67, "a*": 1, "b*": -6, "C*": 6}, "sunlight_absorbed_by_an_opaque_piece_percent": 52, "daylight_through_a_10_nm_film_percent": 38, "absorption_of_a_small_sphere_in_water_um2_per_um3": {"400 to 700 nm": 11, "700 to 1350 nm": 10}, "mean_interband_ε2_from_800_to_2500_nm": 7.7}, "ground_state": {"method": "r²SCAN", "program": "dft", "energy_above_hull_meV_per_atom": 23, "magnetic_order": "ferrimagnetic"}, "notes_on_the_results": {"notes": ["The mean ε₁ first rises through zero at 1.18 eV, but with an ε₂ of 8.5 that is too damped to count as a plasmon. The lowest zero that is sharp, or has little loss, is the plasmon at 15.15 eV.", "Up to 8 eV, the mean ε₂ of the transitions between bands has local peaks of 13 at 1.6 eV and 20 at 4.3 eV. It is already over 1 at 0.3 eV, the lowest energy that is looked at, so no onset is given. A clear window, in which it stays under 1 just above the plasmon, is looked for only where the plasmon lies under 5 eV.", "Between 0.5 and 5 eV, a small sphere of it in water absorbs with its most prominent peak at 1.11 eV, where its cross-section for each volume is 15 μm² per μm³ and ε is −3.2 + 8.0i. By 5 eV that cross-section has risen further, to 43. The sphere's plasmon needs ε₁ near −3.5 and a small ε₂."]}, "run_times": {"this_property": ["r²SCAN single point with independent-particle optics (2 atoms, 8,788 k-points, 36 bands, k·p interpolation between the k-points, spin-polarised): 53 s on 4 vCPUs (AMD EPYC)."]}}